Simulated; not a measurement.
{"series": "Ga0.75Sc0.25N with 3n O on anion sites and n cation vacancies, in a cell of 48 formula units, stress-free", "what_changes": "the number n", "about": "These values are gathered from the members' own records, and the series may have further members that aren't given here. A pair of members is compared in the methods that have both. The methods disagree on it if two put it in opposite orders, each by more than any stated margin, and it's otherwise too close to tell if one is within that margin. Signs are counted likewise. A percentage is null where the mean size is within the margin. Agreement between methods doesn't show that they're right.", "quantities": [{"quantity": "the rock salt phase's energy over the wurtzite phase's, in meV per formula unit", "methods_and_checks": ["DFT, from structures that the learned potential PET-MAD proposed. Each semilocal functional has its own relaxations, and any other method is a single point on those of r²SCAN+rVV10. Rock salt's cations are always quasi-random. The nearest checks against measurements follow, for r²SCAN+rVV10. The dopant's share past which rock salt is lower than wurtzite, against where it first appears in films: 33% off on 4 values (mark 25%). This missed our marks. It's 49% against 35 to 40% in AlScN, 37% against 58% in ZnMgO, and 19% against 30% in AlCrN."], "members": [{"member": "n = 0 (Ga36Sc12N48)", "r²SCAN+rVV10": 472.4, "r²SCAN": 528.8, "PBEsol": 446.8, "LDA": 443.6, "HSE06": 536.8}, {"member": "n = 1 (Ga35Sc12N45O3)", "r²SCAN+rVV10": 423.4, "r²SCAN": 478.8, "PBEsol": 402.3, "LDA": 395.6, "HSE06": 491.0}, {"member": "n = 2 (Ga34Sc12N42O6)", "r²SCAN+rVV10": 382.3, "r²SCAN": 437.2, "PBEsol": 365.5, "LDA": 356.4, "HSE06": 453.1}], "agreement": {"margin": 2.0, "all methods": {"on_each_member's_sign": {"agree": 3, "disagree": 0}, "on_each_pair's_order": {"agree": 3, "disagree": 0}}, "r²SCAN against r²SCAN+rVV10": {"on_each_member's_sign": {"agree": 3, "disagree": 0}, "on_each_pair's_order": {"agree": 3, "disagree": 0}, "mean_difference": 55.6, "mean_absolute_difference_as_percent_of_the_mean_size": 13.0, "mean_absolute_difference_in_changes_between_members_as_percent_of_their_mean_size": 1.7}, "PBEsol against r²SCAN+rVV10": {"on_each_member's_sign": {"agree": 3, "disagree": 0}, "on_each_pair's_order": {"agree": 3, "disagree": 0}, "mean_difference": -21.2, "mean_absolute_difference_as_percent_of_the_mean_size": 5.0, "mean_absolute_difference_in_changes_between_members_as_percent_of_their_mean_size": 9.8}, "LDA against r²SCAN+rVV10": {"on_each_member's_sign": {"agree": 3, "disagree": 0}, "on_each_pair's_order": {"agree": 3, "disagree": 0}, "mean_difference": -27.5, "mean_absolute_difference_as_percent_of_the_mean_size": 6.5, "mean_absolute_difference_in_changes_between_members_as_percent_of_their_mean_size": 3.2}, "HSE06 against r²SCAN+rVV10": {"on_each_member's_sign": {"agree": 3, "disagree": 0}, "on_each_pair's_order": {"agree": 3, "disagree": 0}, "mean_difference": 67.6, "mean_absolute_difference_as_percent_of_the_mean_size": 15.9, "mean_absolute_difference_in_changes_between_members_as_percent_of_their_mean_size": 7.1}}}, {"quantity": "the wurtzite phase's gap, in eV", "methods_and_checks": ["DFT, from structures that the learned potential PET-MAD proposed. Each semilocal functional has its own relaxations, and any other method is a single point on those of r²SCAN+rVV10. The gap counts a defect's level. The nearest checks against measurements follow. The HSE06 gap, against AlScN, AlBN, AlYN and ZnMgO films: 12% off on 13 values (mark 10%); the changes are 39% off; 7 of 8 go the right way. This missed our marks."], "members": [{"member": "n = 0 (Ga36Sc12N48)", "r²SCAN+rVV10": 2.83, "r²SCAN": 2.83, "PBEsol": 2.38, "LDA": 2.59, "HSE06": 3.66}, {"member": "n = 1 (Ga35Sc12N45O3)", "r²SCAN+rVV10": 2.17, "r²SCAN": 2.15, "PBEsol": 1.72, "LDA": 1.91, "HSE06": 3.03}, {"member": "n = 2 (Ga34Sc12N42O6)", "r²SCAN+rVV10": 2.49, "r²SCAN": 2.5, "PBEsol": 2.04, "LDA": 2.23, "HSE06": 3.32}], "agreement": {"margin": 0.03, "all methods": {"on_each_member's_sign": {"agree": 3, "disagree": 0}, "on_each_pair's_order": {"agree": 3, "disagree": 0}}, "r²SCAN against r²SCAN+rVV10": {"on_each_member's_sign": {"agree": 3, "disagree": 0}, "on_each_pair's_order": {"agree": 3, "disagree": 0}, "mean_difference": -0.00333, "mean_absolute_difference_as_percent_of_the_mean_size": 0.4, "mean_absolute_difference_in_changes_between_members_as_percent_of_their_mean_size": 4.5}, "PBEsol against r²SCAN+rVV10": {"on_each_member's_sign": {"agree": 3, "disagree": 0}, "on_each_pair's_order": {"agree": 3, "disagree": 0}, "mean_difference": -0.45, "mean_absolute_difference_as_percent_of_the_mean_size": 18.0, "mean_absolute_difference_in_changes_between_members_as_percent_of_their_mean_size": 0.0}, "LDA against r²SCAN+rVV10": {"on_each_member's_sign": {"agree": 3, "disagree": 0}, "on_each_pair's_order": {"agree": 3, "disagree": 0}, "mean_difference": -0.253, "mean_absolute_difference_as_percent_of_the_mean_size": 10.1, "mean_absolute_difference_in_changes_between_members_as_percent_of_their_mean_size": 3.0}, "HSE06 against r²SCAN+rVV10": {"on_each_member's_sign": {"agree": 3, "disagree": 0}, "on_each_pair's_order": {"agree": 3, "disagree": 0}, "mean_difference": 0.84, "mean_absolute_difference_as_percent_of_the_mean_size": 33.6, "mean_absolute_difference_in_changes_between_members_as_percent_of_their_mean_size": 4.5}}}, {"quantity": "the barrier to uniform reversal by the layered hexagonal structure, in meV per formula unit", "methods_and_checks": ["DFT, from structures that the learned potential PET-MAD proposed. Each semilocal functional has its own relaxations, and any other method is a single point on those of r²SCAN+rVV10. A barrier is its top over the starting state, so it leaves out the larger climb from any lower structure on the way. Barriers have no measured values. The nearest checks against measurements follow, for r²SCAN+rVV10. The steepest slope of a uniform reversal's energy against its polarisation, in stress-free cells, against alloy films' coercive fields: 4.0 times as large on 9 values (mark 50%). This missed our marks. In clamped AlScN it's 6 times. Films switch by nuclei and moving walls. That slope's relative changes, against those of coercive fields: the changes are 39% off; 12 of 14 go the right way. This met our marks."], "members": [{"member": "n = 0 (Ga36Sc12N48)", "r²SCAN+rVV10": 268.2, "r²SCAN": 278.8, "PBEsol": 248.3, "LDA": 252.1, "HSE06": 276.1}, {"member": "n = 1 (Ga35Sc12N45O3)", "r²SCAN+rVV10": 243.8, "r²SCAN": 254.8, "PBEsol": 225.1, "LDA": 227.2, "HSE06": 253.7}, {"member": "n = 2 (Ga34Sc12N42O6)", "r²SCAN+rVV10": 235.8, "r²SCAN": 247.5, "PBEsol": 219.8, "LDA": 221.5, "HSE06": 248.3}], "agreement": {"margin": 2.0, "all methods": {"on_each_member's_sign": {"agree": 3, "disagree": 0}, "on_each_pair's_order": {"agree": 3, "disagree": 0}}, "r²SCAN against r²SCAN+rVV10": {"on_each_member's_sign": {"agree": 3, "disagree": 0}, "on_each_pair's_order": {"agree": 3, "disagree": 0}, "mean_difference": 11.1, "mean_absolute_difference_as_percent_of_the_mean_size": 4.5, "mean_absolute_difference_in_changes_between_members_as_percent_of_their_mean_size": 3.4}, "PBEsol against r²SCAN+rVV10": {"on_each_member's_sign": {"agree": 3, "disagree": 0}, "on_each_pair's_order": {"agree": 3, "disagree": 0}, "mean_difference": -18.2, "mean_absolute_difference_as_percent_of_the_mean_size": 7.3, "mean_absolute_difference_in_changes_between_members_as_percent_of_their_mean_size": 12.0}, "LDA against r²SCAN+rVV10": {"on_each_member's_sign": {"agree": 3, "disagree": 0}, "on_each_pair's_order": {"agree": 3, "disagree": 0}, "mean_difference": -15.7, "mean_absolute_difference_as_percent_of_the_mean_size": 6.3, "mean_absolute_difference_in_changes_between_members_as_percent_of_their_mean_size": 7.1}, "HSE06 against r²SCAN+rVV10": {"on_each_member's_sign": {"agree": 3, "disagree": 0}, "on_each_pair's_order": {"agree": 3, "disagree": 0}, "mean_difference": 10.1, "mean_absolute_difference_as_percent_of_the_mean_size": 4.1, "mean_absolute_difference_in_changes_between_members_as_percent_of_their_mean_size": 14.2}}}, {"quantity": "the barrier on the lowest free path found, in meV per formula unit", "methods_and_checks": ["DFT, from structures that the learned potential PET-MAD proposed. Each semilocal functional has its own relaxations, and any other method is a single point on those of r²SCAN+rVV10. A barrier is its top over the starting state, so it leaves out the larger climb from any lower structure on the way. On a free path the rows of atoms needn't reverse in step, so its barrier depends on the cell's size. The main method is r²SCAN+rVV10. The other methods have only the saddle that is highest in the main one. Barriers have no measured values. The nearest checks against measurements follow, for r²SCAN+rVV10. The steepest slope of a uniform reversal's energy against its polarisation, in stress-free cells, against alloy films' coercive fields: 4.0 times as large on 9 values (mark 50%). This missed our marks. In clamped AlScN it's 6 times. Films switch by nuclei and moving walls. That slope's relative changes, against those of coercive fields: the changes are 39% off; 12 of 14 go the right way. This met our marks."], "members": [{"member": "n = 0 (Ga36Sc12N48)", "r²SCAN+rVV10": 95.4, "r²SCAN": 90.7, "PBEsol": 88.7, "LDA": 94.4, "HSE06": 88.1}, {"member": "n = 1 (Ga35Sc12N45O3)", "r²SCAN+rVV10": 93.9, "r²SCAN": 88.9, "PBEsol": 86.9, "LDA": 92.7, "HSE06": 85.8}, {"member": "n = 2 (Ga34Sc12N42O6)", "r²SCAN+rVV10": 82.5, "r²SCAN": 77.5, "PBEsol": 76.5, "LDA": 82.4, "HSE06": 73.5}], "agreement": {"margin": 2.0, "all methods": {"on_each_member's_sign": {"agree": 3, "disagree": 0}, "on_each_pair's_order": {"agree": 2, "disagree": 0, "too_close_to_tell": 1}}, "r²SCAN against r²SCAN+rVV10": {"on_each_member's_sign": {"agree": 3, "disagree": 0}, "on_each_pair's_order": {"agree": 2, "disagree": 0, "too_close_to_tell": 1}, "mean_difference": -4.9, "mean_absolute_difference_as_percent_of_the_mean_size": 5.4, "mean_absolute_difference_in_changes_between_members_as_percent_of_their_mean_size": 2.3}, "PBEsol against r²SCAN+rVV10": {"on_each_member's_sign": {"agree": 3, "disagree": 0}, "on_each_pair's_order": {"agree": 2, "disagree": 0, "too_close_to_tell": 1}, "mean_difference": -6.57, "mean_absolute_difference_as_percent_of_the_mean_size": 7.2, "mean_absolute_difference_in_changes_between_members_as_percent_of_their_mean_size": 7.8}, "LDA against r²SCAN+rVV10": {"on_each_member's_sign": {"agree": 3, "disagree": 0}, "on_each_pair's_order": {"agree": 2, "disagree": 0, "too_close_to_tell": 1}, "mean_difference": -0.767, "mean_absolute_difference_as_percent_of_the_mean_size": 0.8, "mean_absolute_difference_in_changes_between_members_as_percent_of_their_mean_size": 8.5}, "HSE06 against r²SCAN+rVV10": {"on_each_member's_sign": {"agree": 3, "disagree": 0}, "on_each_pair's_order": {"agree": 2, "disagree": 0, "too_close_to_tell": 1}, "mean_difference": -8.13, "mean_absolute_difference_as_percent_of_the_mean_size": 9.0, "mean_absolute_difference_in_changes_between_members_as_percent_of_their_mean_size": 13.2}}}, {"quantity": "the polarisation that reverses by the layered hexagonal structure, in μC/cm²", "methods_and_checks": ["DFT, from structures that the learned potential PET-MAD proposed. Each semilocal functional has its own relaxations, and any other method is a single point on those of r²SCAN+rVV10. The nearest checks against measurements follow, for r²SCAN+rVV10. The polarisation, against the remanent one of AlScN, AlBN, AlYN, AlGdN, GaScN and ZnMgO films: 7% off on 15 values (mark 10%); the changes are 37% off; 6 of 6 go the right way. This met our marks."], "members": [{"member": "n = 0 (Ga36Sc12N48)", "r²SCAN+rVV10": 121.4, "r²SCAN": 121.1, "PBEsol": 121.5, "LDA": 123.7}, {"member": "n = 1 (Ga35Sc12N45O3)", "r²SCAN+rVV10": 117.2, "r²SCAN": 116.9, "PBEsol": 117.1, "LDA": 119.2}, {"member": "n = 2 (Ga34Sc12N42O6)", "r²SCAN+rVV10": 109.6, "r²SCAN": 109.5, "PBEsol": 109.8, "LDA": 111.6}], "agreement": {"margin": 0.3, "all methods": {"on_each_member's_sign": {"agree": 3, "disagree": 0}, "on_each_pair's_order": {"agree": 3, "disagree": 0}}, "r²SCAN against r²SCAN+rVV10": {"on_each_member's_sign": {"agree": 3, "disagree": 0}, "on_each_pair's_order": {"agree": 3, "disagree": 0}, "mean_difference": -0.233, "mean_absolute_difference_as_percent_of_the_mean_size": 0.2, "mean_absolute_difference_in_changes_between_members_as_percent_of_their_mean_size": 1.7}, "PBEsol against r²SCAN+rVV10": {"on_each_member's_sign": {"agree": 3, "disagree": 0}, "on_each_pair's_order": {"agree": 3, "disagree": 0}, "mean_difference": 0.0667, "mean_absolute_difference_as_percent_of_the_mean_size": 0.1, "mean_absolute_difference_in_changes_between_members_as_percent_of_their_mean_size": 2.5}, "LDA against r²SCAN+rVV10": {"on_each_member's_sign": {"agree": 3, "disagree": 0}, "on_each_pair's_order": {"agree": 3, "disagree": 0}, "mean_difference": 2.1, "mean_absolute_difference_as_percent_of_the_mean_size": 1.8, "mean_absolute_difference_in_changes_between_members_as_percent_of_their_mean_size": 2.5}}}]}